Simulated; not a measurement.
{"formula": "SrGdAgS3", "space_group": "C2/m", "property": "magnetic ground state among collinear orders", "method": {"name": "r²SCAN", "program": "dft", "known_error": "On compounds whose moments are Gd's in our tests, it told rightly whether a magnet has a net moment or is an antiferromagnet in 74 of 88, and gave a net moment to 14 of the 68 antiferromagnets. Its competing phases and elements may have used any of our builds. Put on one zero, their energies agreed within 0.13 meV per atom in nine of ten, but about one magnetic run in fifty ended in another state."}, "notes": ["The moments are spins alone, and a site's is that within a sphere whose radius is about 0.4 of its atom's shortest bond.", "The gap in r²SCAN is typically 20 to 30% too narrow, by our tests."], "caution": "Some of these results are doubtful; see the notes after them.", "structure": {"cell": {"a": 17.426, "b": 3.998, "c": 8.376, "beta": 103.72}, "sites": [["Ag", "4i", 0.021, 0, 0.7112], ["Sr", "4i", 0.3673, 0, 0.9294], ["Gd", "4i", 0.3356, 0, 0.4124], ["S", "2a", 0, 0, 0], ["S", "2d", 0, 0.5, 0.5], ["S", "4i", 0.172, 0, 0.3599], ["S", "4i", 0.1797, 0, 0.8221]], "relaxed_in": "r²SCAN", "starting_structure": "a calculated one from the Open Quantum Materials Database"}, "values": {"magnetic_order": "antiferromagnetic", "kind_of_order_is_decided_in_this_method": true, "net_moment_μB_per_formula_unit": 0.0, "site_moments_μB": {"Gd": [6.96, -6.96]}, "list_of_orders": [{"order": "the ground state's order (spins opposed in none of the Gd–Gd pairs at 4.00 Å, all at 4.14 Å, all at 5.57 Å and all at 7.13 Å)", "energy_meV_per_magnetic_atom": -2.3}, {"order": "spins opposed in none of the Gd–Gd pairs at 4.00 Å, all at 4.14 Å, all at 5.57 Å and none at 7.13 Å", "energy_meV_per_magnetic_atom": -2.3}, {"order": "spins opposed in all of the Gd–Gd pairs at 4.00 Å, half at 4.14 Å, all at 5.57 Å and half at 7.13 Å", "energy_meV_per_magnetic_atom": -1.9}, {"order": "spins opposed in none of the Gd–Gd pairs at 4.00 Å, all at 4.14 Å, none at 5.57 Å and none at 7.13 Å", "energy_meV_per_magnetic_atom": -1.4}, {"order": "parallel spins", "energy_meV_per_magnetic_atom": 0}]}, "ground_state": {"method": "r²SCAN", "program": "dft", "energy_above_hull_meV_per_atom": 0}, "notes_on_the_results": {"notes": ["By their coarse meshes of k-points, the list's energies can be several meV off.", "Spins are parallel out to 4.00 Å, and opposed in all of the Gd–Gd pairs at 4.14 Å and in all at 5.57 Å. The spins form alternating (100) layers, 2.9 to 5.6 Å apart. The pairs that S bridges at over 140° are Gd–S–Gd at 5.57 Å (180°), all opposed.", "This is the lowest state found from ten collinear starts. The list's distances and energies, per Gd, are from rougher runs with fewer k-points, on the structure relaxed from parallel spins. With the full k-points, and relaxed only where that promised a gain, this state lies 2.3 meV per Gd below parallel spins. Relaxing this order promised next to no gain, so its structure is the one to which the parallel start relaxed. The list leaves out further states, from −1.4 up."]}}